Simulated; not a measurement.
{"formula": "ZnS2", "space_group": "Pa-3", "property": "relaxed structure and ground state", "method": {"name": "optB88-vdW", "program": "VASP 6.6.1", "in_general": "The crystal is relaxed with density functional theory in VASP, a plane-wave PAW code, using optB88-vdW, a nonlocal van der Waals functional, with spin. DFT starts from a learned potential's guess (PET-MAD or PET-OMat) where that lies near the starting structure, and from the starting structure too where the guess goes far. A few collinear magnetic orders are tried wherever a moment survives, and the relaxation keeps the starting symmetry unless such an order lowers it. All this is at 0 K, for perfectly ordered crystals, without zero-point energy, spin–orbit coupling or a Hubbard U. VASP gives the energies, forces and stresses, and our own optimiser moves the atoms and the cell, with the stress corrected for the finite cutoff."}, "values": {"volume_Å3_per_atom": 17.96, "density_g_per_cm3": 3.99, "formation_energy_eV_per_atom": -0.474, "band_gap_eV": 1.39, "least_direct_gap_eV": 1.74, "magnetic_order": "none"}, "structure": {"cell": {"a": 5.995}, "sites": [["Zn", "4a", 0, 0, 0], ["S", "8c", 0.3988, 0.3988, 0.3988]], "relaxed_in": "optB88-vdW", "starting_structure": "a calculated one from the Materials Project", "before_relaxation": {"space_group": "Pa-3", "cell": {"a": 5.945}, "sites": [["Zn", "4a", 0, 0, 0], ["S", "8c", 0.3998, 0.3998, 0.3998]]}}, "notes_on_the_results": {"notes": ["Relaxed ZnS₂: space group Pa-3, 12 atoms in the primitive cell, 17.96 Å³ per atom, 3.99 g/cm³", "Neighbours: Zn has 6 S at 2.54 Å [ZnS₆ octahedron, angles 87 to 93°]. S has 1 S at 2.10 Å and 3 Zn at 2.54 Å.", "Formation energy: −0.474 eV per atom, from hcp Zn (space group P6_3/mmc) and orthorhombic S₈ (space group Fddd).", "Magnetism: no moments survive from a start with parallel spins.", "Band gap (optB88-vdW): 1.39 eV, indirect, from Γ to a point near k = (0.21, 0.21, 0.21). The least direct gap is 1.74 eV, at Γ. Here k is in the reciprocal axes of the conventional cell."]}, "run_times": {"this_calculation": ["VASP, optB88-vdW single point, 2 runs (12 atoms): 30 s (3×3×3 k-mesh, spin-polarised, light settings) and 40 s (5×5×5 k-mesh) on 16 vCPUs.", "The learned potential PET-OMat, finite-difference Hessian to precondition DFT's relaxation (12 atoms): 11 s on 4 vCPUs (AMD EPYC).", "VASP, optB88-vdW relaxation (12 atoms, 3×3×3 k-mesh, 3 steps): 56 s on 16 vCPUs (AMD EPYC).", "VASP, optB88-vdW single point with band energies (12 atoms, 54 k-points, bands at 41 k-points): 74 s on 16 vCPUs (AMD EPYC).", "Together these used 54 vCPU-minutes."]}}